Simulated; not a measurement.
{"subject": "Diffusion of one Ru adatom on one layer of pseudomorphic Ru on Mo(110)", "series": ["Adatoms on one layer of pseudomorphic Ru on Mo(110), in which the adatom changes", "Ru adatoms on Mo(110), with a pseudomorphic cap beneath them, in which the cap changes"], "substrate": "The cell has Mo₄₈Ru₁₆ and one adatom, in 10.89 × 10.89 Å at 109°, and is 22.2 Å high. It was cut from the bcc crystal (a = 3.143 Å in r²SCAN+rVV10), with close-packed rows along x, and its lowest 32 atoms are held. The added element's arrangement is a chosen model, begun on the sites that continue the metal's own stacking, and wasn't compared with others, such as mixed, clustered or misfitted ones. The clean slab was relaxed in each semilocal method, also from one random shake, which found nothing lower by over 0.02 eV. No other reconstruction was tried, whatever the real face does.", "method": {"r²SCAN+rVV10": "Plane-wave PAW in the DFT code, with a cutoff of 450 eV (the middle of a smooth one), 3 × 3 k-points centred on Γ, Gaussian smearing of 0.15 eV extrapolated to zero, and a dipole correction. Spin is collinear, with a free moment. Each site and saddle is converged to 0.03 eV/Å on DFT's own forces, and each saddle's DFT curvature along its path is negative or nearly zero, unless a doubt says otherwise. Forces had an SCF tolerance of 1e-6 eV an atom, which is looser than the default. Each energy had the default, and the program's search for lower electronic states.", "PBEsol": "Converged in the same way at its own lattice constant (-0.4%), with a cutoff of 420 eV. Its points began at r²SCAN+rVV10's, and it had no search of its own for other sites or paths.", "RPBE": "Converged in the same way at its own lattice constant (+1.0%), with a cutoff of 420 eV. r²SCAN+rVV10's points didn't give its barriers, so it had a search of its own, from those paths.", "search": "The learned potential PET-MAD-S v1.6.0 and then PET-OMat-S v1.0.0, corrected to this case's 378 r²SCAN+rVV10 points, proposed the structures. From 13 unlike places it found 11 sites and traced 32 paths between sites, and 9 exchanges with one surface atom, of which DFT followed the lowest if it came within about 0.6 eV of the hops. Every energy here is DFT's, but which sites a saddle joins, and the stability of each point in other directions, rest on that corrected potential.", "left_out": "The energies have no zero-point or thermal part, and no spin–orbit coupling. The cell is neutral, and the surface has no defects but those named."}, "known_errors": ["No measurement on a strained, capped, alloyed or partly covered metal was compared. Against 87 measured barriers on flat faces, mostly of metals, r²SCAN+rVV10's median error is 26% (0.08 eV), more often too high than too low, which misses our mark of 20%. Between cases that share an adatom or a substrate and differ by over 0.1 eV, it has the right order in 169 of 186 pairs, with a mean error of 47% of the mean difference. The measurements have errors too, and those of different laboratories sometimes differ severalfold. On the 67 that all three have, the median errors are 25% in r²SCAN+rVV10, 26% in PBEsol and 19% in RPBE.", "Against 26 measured adsorption energies of metal atoms, nearly all on metals, r²SCAN+rVV10's median error is 26% (0.53 eV; always guessing the measured median gives 15%), and it binds too strongly in 21. That misses our mark of 10%.", "A harder search from other starts, begun on another potential, was made for 24 random cases of this sort. It changed none of 31 barriers by over 0.03 eV, and 2 more had a value in only one of the searches. Rearranged structures are only met by chance, and it met one over 0.1 eV below the usual search's lowest in 1 of those cases. In one its lowest site was 1.6 eV (20%) higher.", "In 15 random cases on flat metals, two more layers with a finer k-mesh and more vacuum changed barriers by a mean of 0.01 eV (2% of their mean size) and at most 0.03 eV, and adsorption energies by a mean of 0.04 eV (1% or less of their mean size) and at most 0.14 eV. In 1 case the larger cell gave no barrier. In one more the two cells' lowest sites were unlike structures, 2.8 eV apart.", "In 11 random cases on flat metals, a wider cell changed barriers by a mean of 0.01 eV (3% of their mean size) and at most 0.07 eV, and adsorption energies by a mean of 0.04 eV (1% of their mean size) and at most 0.11 eV. In one more the two cells' lowest sites were unlike structures, 1.1 eV apart."], "meanings": "An adsorption energy is from the clean slab and the free atom, and is negative where the atom binds. A barrier for hopping is the highest saddle on the lowest route that was found from the adatom's lowest site to a copy of it, less that site's energy. A structure counts as rearranged, and not as a site, if an atom of the slab has left its place, or if the adatom lies over 2 Å below where it would touch the slab from above (by covalent radii). In an exchange the adatom takes a surface atom's place, and that atom becomes the adatom. Its barrier also counts from the lowest site.", "doubts": ["Some of these results are doubtful; see the notes after them."], "energies_eV": {"barrier for hopping, in the easiest direction": {"r²SCAN+rVV10": 0.457, "PBEsol": 0.444}, "barrier for hopping, in any other direction": {"r²SCAN+rVV10": 0.615, "PBEsol": 0.584}, "barrier for exchange with a surface atom": {"r²SCAN+rVV10": 0.142, "PBEsol": 0.117, "RPBE": 0.264}, "adsorption energy": {"r²SCAN+rVV10": -5.509, "PBEsol": -6.514, "RPBE": -4.923}}, "not_found": ["The barrier for hopping in the easiest direction isn't given in RPBE, as its search missed or lost a lower route.", "The barrier for hopping in any other direction isn't given in RPBE, as its search missed or lost a lower route."], "agreement_between_methods": ["The barrier for hopping spans 0.013 eV among these 2 methods, or 3% of their mean size.", "The adsorption energy spans 1.591 eV among these 3 methods, or 28% of their mean size.", "Of the easiest hop and exchange, exchange is lower in r²SCAN+rVV10 and PBEsol.", "They agree on the sign of each energy that more than one of them gives."], "routes_in_r²SCAN+rVV10": {"barrier for hopping, in the easiest direction": "The route runs along [001]. On the corrected potential the route has 12 moves, of 1.5, 2.1, 1.5, 1.2, 0.5, 0.9, 0.5, 1.0, 0.5, 0.8, 0.5 and 1.2 Å, and advances by (-3.6, -5.2) Å. At its highest saddle it is mostly the surface's atoms that move.", "barrier for hopping, in any other direction": "The route runs across [001]. On the corrected potential the route has 8 moves, of 1.5, 2.4, 0.9, 0.5, 1.0, 0.5, 1.3 and 0.5 Å, and advances by (1.8, -5.1) Å.", "barrier for exchange with a surface atom": "On the corrected potential the Ru atom that is pushed out ends 2.6 Å from where the adatom was, along [001]."}, "sites_and_saddles_in_r²SCAN+rVV10": {"lowest site": {"nearest_neighbours_A": "1 Ru at 2.37, 1 Ru at 2.38, 1 Ru at 2.47, 1 Ru at 2.60", "height_over_the_clean_slab's_outermost_atom_A": 1.25, "most_displaced_atom_of_the_slab": "Ru, by 0.85 Å", "adatom's_Bader_charge_e": -0.13, "adatom's_Hirshfeld_moment_muB": 0.97, "cell's_moment_muB": 1.22, "change_in_the_work_function_eV": 0.05, "atoms_around_the_adatom_A": "Ru 0.00 0.00 0.00; Ru 1.68 -1.23 -1.14; Ru -1.68 -1.27 -1.12; Ru 1.35 1.67 -1.22; Ru -1.44 1.81 -1.19; Mo 0.59 -0.05 -3.17; Ru 0.04 -3.39 -1.24; Mo -2.15 -0.04 -3.22; Mo -0.25 2.48 -3.27"}, "saddle of the hop in the easiest direction": {"energy_over_the_lowest_site_eV": 0.457, "nearest_neighbours_A": "1 Ru at 2.35, 1 Ru at 2.40, 1 Ru at 2.44, 1 Mo at 2.59, 1 Mo at 2.66", "height_over_the_clean_slab's_outermost_atom_A": 0.24, "most_displaced_atom_of_the_slab": "Ru, by 1.12 Å, with its neighbours 1 Ru at 2.36, 1 Ru at 2.40, 1 Mo at 2.46, 1 Ru at 2.58, 1 Mo at 2.75 Å", "adatom's_Bader_charge_e": -0.3, "adatom's_Hirshfeld_moment_muB": 0.0, "change_in_the_work_function_eV": 0.3, "adatom's_rough_share_of_the_motion_along_the_path": 0.14, "atoms_around_the_adatom_A": "Ru 0.00 0.00 0.00; Ru -1.82 1.49 0.02; Ru 2.36 0.39 -0.14; Ru -0.89 -2.27 -0.12; Mo 0.84 -1.02 -2.23; Mo 0.00 1.55 -2.16; Ru 1.95 -2.16 -0.19; Mo -1.89 -1.04 -2.15; Ru 0.67 3.07 -0.28; Mo -2.74 1.53 -2.27; Mo 2.77 1.62 -2.23; Ru -3.96 0.22 -0.22; Ru -3.46 -2.27 -0.20"}, "saddle of the hop in another direction": {"energy_over_the_lowest_site_eV": 0.615, "nearest_neighbours_A": "1 Ru at 2.34, 1 Ru at 2.47, 1 Mo at 2.52, 1 Ru at 2.55, 1 Mo at 2.72, 1 Mo at 2.77", "height_over_the_clean_slab's_outermost_atom_A": 0.05, "most_displaced_atom_of_the_slab": "Ru, by 1.46 Å, with its neighbours 1 Ru at 2.34, 1 Ru at 2.38, 1 Ru at 2.39, 1 Mo at 2.67 Å", "adatom's_Bader_charge_e": -0.33, "adatom's_Hirshfeld_moment_muB": 0.0, "change_in_the_work_function_eV": 0.17, "adatom's_rough_share_of_the_motion_along_the_path": 0.35, "atoms_around_the_adatom_A": "Ru 0.00 0.00 0.00; Ru -1.67 1.44 0.78; Ru 2.16 1.20 0.02; Mo -1.14 -0.87 -2.07; Ru 0.84 -2.41 -0.06; Mo 1.60 -0.72 -2.08; Mo 0.64 1.83 -1.98; Ru -2.19 -1.98 -0.13; Mo -2.04 1.70 -1.85; Ru 3.09 -1.32 0.00; Ru -3.64 0.38 -0.02; Ru 1.13 3.70 -0.03; Ru -1.52 3.70 0.00; Mo -0.30 -3.48 -2.01"}, "saddle of the exchange": {"energy_over_the_lowest_site_eV": 0.142, "nearest_neighbours_A": "1 Ru at 2.27, 1 Ru at 2.41, 1 Ru at 2.54, 1 Ru at 2.62, 1 Mo at 2.63, 1 Mo at 2.65", "height_over_the_clean_slab's_outermost_atom_A": 0.24, "most_displaced_atom_of_the_slab": "Ru, by 1.32 Å, with its neighbours 1 Ru at 2.27, 1 Ru at 2.41, 1 Ru at 2.53, 1 Ru at 2.63, 1 Mo at 2.63, 1 Mo at 2.65 Å", "adatom's_Bader_charge_e": -0.26, "adatom's_Hirshfeld_moment_muB": 0.0, "change_in_the_work_function_eV": 0.29, "adatom's_rough_share_of_the_motion_along_the_path": 0.16, "atoms_around_the_adatom_A": "Ru 0.00 0.00 0.00; Ru -1.31 -1.85 0.00; Ru -0.90 2.23 0.00; Ru 2.01 1.53 -0.24; Ru 2.25 -1.33 -0.18; Mo 1.31 -0.27 -2.27; Mo -1.42 -0.38 -2.21; Mo 0.42 2.28 -2.21; Ru -3.11 0.81 -0.28; Ru 0.70 -3.52 -0.19; Mo -0.61 -2.99 -2.27; Mo -2.28 2.21 -2.21; Ru -3.72 -1.73 0.00; Ru 0.95 4.03 -0.23"}, "other site 1": {"energy_over_the_lowest_site_eV": 0.0, "nearest_neighbours_A": "1 Ru at 2.37, 1 Ru at 2.38, 1 Ru at 2.47, 1 Ru at 2.61", "height_over_the_clean_slab's_outermost_atom_A": 1.25, "most_displaced_atom_of_the_slab": "Ru, by 1.04 Å, with its neighbours 1 Ru at 2.38, 1 Ru at 2.46, 1 Mo at 2.48, 1 Mo at 2.61, 1 Ru at 2.70, 1 Ru at 2.72 Å", "adatom's_Bader_charge_e": -0.13, "adatom's_Hirshfeld_moment_muB": 0.97, "cell's_moment_muB": 1.22, "change_in_the_work_function_eV": 0.05, "atoms_around_the_adatom_A": "Ru 0.00 0.00 0.00; Ru 1.72 -1.17 -1.14; Ru 0.64 2.01 -1.12; Ru -1.13 -1.82 -1.22; Ru -2.19 0.77 -1.19; Mo 0.25 -0.53 -3.17; Ru 3.20 1.10 -1.24; Mo -0.68 2.04 -3.22; Mo -2.43 -0.59 -3.27"}, "other site 2": {"energy_over_the_lowest_site_eV": 0.0, "nearest_neighbours_A": "1 Ru at 2.37, 1 Ru at 2.38, 1 Ru at 2.47, 1 Ru at 2.61", "height_over_the_clean_slab's_outermost_atom_A": 1.25, "most_displaced_atom_of_the_slab": "Ru, by 1.10 Å, with its neighbours 1 Ru at 2.38, 1 Ru at 2.46, 1 Mo at 2.48, 1 Mo at 2.61, 1 Ru at 2.70, 1 Ru at 2.72 Å", "adatom's_Bader_charge_e": -0.13, "adatom's_Hirshfeld_moment_muB": 0.97, "cell's_moment_muB": 1.22, "change_in_the_work_function_eV": 0.05, "atoms_around_the_adatom_A": "Ru 0.00 0.00 0.00; Ru 1.71 -1.17 -1.14; Ru 0.63 2.00 -1.12; Ru -1.13 -1.82 -1.22; Ru -2.19 0.76 -1.19; Mo 0.24 -0.53 -3.17; Ru 3.20 1.10 -1.24; Mo -0.68 2.04 -3.22; Mo -2.43 -0.59 -3.27"}, "other site 3": {"energy_over_the_lowest_site_eV": 0.0, "nearest_neighbours_A": "1 Ru at 2.37, 1 Ru at 2.38, 1 Ru at 2.47, 1 Ru at 2.61", "height_over_the_clean_slab's_outermost_atom_A": 1.25, "most_displaced_atom_of_the_slab": "Ru, by 0.75 Å", "adatom's_Bader_charge_e": -0.13, "adatom's_Hirshfeld_moment_muB": 0.98, "cell's_moment_muB": 1.23, "change_in_the_work_function_eV": 0.05, "atoms_around_the_adatom_A": "Ru 0.00 0.00 0.00; Ru 1.68 -1.22 -1.14; Ru -1.68 -1.26 -1.12; Ru 1.33 1.68 -1.22; Ru -1.46 1.81 -1.20; Mo 0.58 -0.05 -3.17; Ru 0.03 -3.38 -1.25; Mo -2.16 -0.04 -3.22; Mo -0.27 2.48 -3.27"}}, "in_the_other_searches": {"RPBE": {"lowest site": {"place": "0.2 Å from a short bridge", "nearest_neighbours_A": "1 Ru at 2.43, 2 Ru at 2.48, 1 Ru at 2.65", "size_of_the_adatom's_moment_muB": 0.0}, "saddle of the easiest hop": {"nearest_neighbours_A": "1 Ru at 2.30, 1 Ru at 2.31", "size_of_the_adatom's_moment_muB": 0.78}}}, "clean_surface": {"work_function_eV": {"r²SCAN+rVV10": 4.5, "PBEsol": 4.57, "RPBE": 4.26}, "top_layer's_d_band_centre_from_the_Fermi_level_eV": {"r²SCAN+rVV10": {"Ru": -1.28}}}, "free_atom": {"moment_muB": {"r²SCAN+rVV10": 4.0, "PBEsol": 4.0, "RPBE": 4.0}}, "notes_on_the_results": {"doubts": ["r²SCAN+rVV10 converged on a lower saddle than the one given, which the search's last paths don't include, so it may have missed a lower route.", "In r²SCAN+rVV10 and RPBE a path between sites that is lower than the hop leads down into a rearranged structure, on the corrected potential. It wasn't counted as a hop, so the atom may well sink or react before it hops, and no rates are given.", "At the lowest site an atom far from the adatom has moved by 0.4 Å, so its energy probably depends on the cell's size."]}, "run_times": ["r²SCAN+rVV10 relaxation of a bulk metal in the DFT code (1 atoms): 9 s on 8 vCPUs (AMD EPYC).", "r²SCAN+rVV10 relaxation of a clean slab (64 atoms): 2,181 s on 16 vCPUs (AMD EPYC).", "search for sites and paths on the learned potential PET-MAD-S v1.6.0 (65 atoms): 997 s on 8 vCPUs (AMD EPYC).", "r²SCAN+rVV10 single points that steer the search in the DFT code, 39 runs (65 atoms): 181 to 1,108 s each on 16 vCPUs (AMD EPYC, Intel Xeon, Intel Xeon 6975P-C).", "search for sites and paths on the learned potential PET-OMat-S v1.0.0, corrected to the DFT points so far, 25 runs (65 atoms): 380 to 2,047 s each on 16 vCPUs (AMD EPYC, Intel Xeon).", "r²SCAN+rVV10 points that settle a minimum, and its search for lower states, in the DFT code, 13 runs (65 atoms): 414 to 5,421 s each on 16 vCPUs (AMD EPYC, AMD EPYC 9755, Intel Xeon).", "r²SCAN+rVV10 points that settle a saddle, and its search for lower states, in the DFT code, 19 runs (65 atoms): 696 to 4,547 s each on 16 vCPUs (AMD EPYC, AMD EPYC 9755, Intel Xeon, Intel Xeon 6975P-C).", "r²SCAN+rVV10 single point of a clean slab, with the search for lower states, in the DFT code (64 atoms): 449 s on 16 vCPUs (AMD EPYC).", "r²SCAN+rVV10 states of a free atom in the DFT code (1 atoms): 40 s on 8 vCPUs (AMD EPYC).", "PBEsol relaxation of a bulk metal in the DFT code (1 atoms): 7 s on 8 vCPUs (AMD EPYC).", "PBEsol relaxation of a clean slab, 2 runs (64 atoms): 27 to 197 s each on 16 vCPUs (AMD EPYC).", "PBEsol single point of a clean slab, with the search for lower states, in the DFT code (64 atoms): 321 s on 16 vCPUs (AMD EPYC).", "PBEsol states of a free atom in the DFT code (1 atoms): 14 s on 8 vCPUs (AMD EPYC).", "PBEsol points that settle a minimum, and its search for lower states, in the DFT code, 3 runs (65 atoms): 607 to 1,027 s each on 16 vCPUs (Intel Xeon).", "PBEsol points that settle a saddle, and its search for lower states, in the DFT code, 6 runs (65 atoms): 490 to 1,321 s each on 16 vCPUs (AMD EPYC, Intel Xeon, Intel Xeon 6975P-C).", "RPBE relaxation of a bulk metal in the DFT code (1 atoms): 7 s on 8 vCPUs (AMD EPYC).", "RPBE relaxation of a clean slab, 2 runs (64 atoms): 29 to 216 s each on 16 vCPUs (AMD EPYC).", "RPBE single point of a clean slab, with the search for lower states, in the DFT code (64 atoms): 323 s on 16 vCPUs (AMD EPYC).", "RPBE states of a free atom in the DFT code (1 atoms): 16 s on 8 vCPUs (AMD EPYC).", "RPBE points that settle a minimum, and its search for lower states, in the DFT code, 9 runs (65 atoms): 498 to 1,966 s each on 16 vCPUs (AMD EPYC, Intel Xeon, Intel Xeon 6975P-C).", "RPBE points that settle a saddle, and its search for lower states, in the DFT code, 21 runs (65 atoms): 212 to 2,724 s each on 16 vCPUs (AMD EPYC, AMD EPYC 9755, Intel Xeon, Intel Xeon 6975P-C).", "RPBE single points that steer the search in the DFT code, 25 runs (65 atoms): 72 to 531 s each on 16 vCPUs (AMD EPYC, AMD EPYC 9755, Intel Xeon).", "search for sites and paths on the learned potential PET-OMat-S v1.0.0, corrected to the DFT points so far, 10 runs (65 atoms): 331 to 542 s each on 8 vCPUs (AMD EPYC, Intel Xeon).", "RPBE single points that steer the search in the DFT code (65 atoms): 13 s on one H100.", "RPBE points that settle a saddle, and its search for lower states, in the DFT code, 4 runs (65 atoms): 49 to 54 s each on one H100.", "r²SCAN+rVV10 single points that steer the search in the DFT code, 7 runs (65 atoms): 11 to 24 s each on one H100.", "r²SCAN+rVV10 points that settle a saddle, and its search for lower states, in the DFT code, 9 runs (65 atoms): 58 to 104 s each on one H100.", "r²SCAN+rVV10 points that settle a minimum, and its search for lower states, in the DFT code, 7 runs (65 atoms): 40 to 83 s each on one H100.", "PBEsol points that settle a saddle, and its search for lower states, in the DFT code, 3 runs (65 atoms): 42 to 47 s each on one H100.", "PBEsol points that settle a minimum, and its search for lower states, in the DFT code, 3 runs (65 atoms): 36 to 45 s each on one H100.", "RPBE points that settle a minimum, and its search for lower states, in the DFT code, 2 runs (65 atoms): 47 to 63 s each on one H100."]}